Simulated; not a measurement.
{"formula": "Hf2N2S", "space_group": "Immm", "property": "electric field gradients and quadrupole couplings", "method": {"name": "r²SCAN", "program": "dft", "known_error": "In our tests on 74 crystals, 83 quadrupole couplings of various elements lay typically 10% from the measured ones, and within 25% four times in five, though small ones can be far off."}, "notes": ["The gradients are for atoms at rest. Vzz is the tensor's principal value of largest size. A coupling is the size of eQVzz/h, for the isotope's tabulated quadrupole moment Q (Stone, IAEA, INDC(NDS)-0833, 2021).", "Spin–orbit coupling is left out, which can move the gradients at and beside Hf. In our tests it moved some heavy elements' by next to nothing, and Bi's in Bi₂Se₃ by over half.", "The remaining notes are on the crystal's structure and ground state.", "A real form can lie above another if it is made at high pressure or temperature. DFT can also misrank two forms, as r²SCAN puts rutile above anatase, and hcp Co above bcc.", "The gap in r²SCAN is typically 20 to 30% too narrow, by our tests."], "caution": "The crystal's structure or ground state is in some doubt; see the notes after the results.", "values": {"sites": {"Hf": {"Vzz_1e21_V_per_m2": 24.3, "asymmetry": 0.47, "isotope": "177Hf", "quadrupole_coupling_size_MHz": 1977, "highest_NQR_line_MHz": 414}, "N": {"Vzz_1e21_V_per_m2": 0.69, "asymmetry": 0.74, "Vzz_axis": "along c", "isotope": "14N", "quadrupole_coupling_size_MHz": 0.34, "highest_NQR_line_MHz": 0.318}, "S": {"Vzz_1e21_V_per_m2": -3.83, "asymmetry": 0.67, "isotope": "33S", "quadrupole_coupling_size_MHz": 6.43, "highest_NQR_line_MHz": 3.45}}}, "structure": {"cell": {"a": 3.504, "b": 4.13, "c": 11.454}, "sites": [["Hf", "4i", 0, 0, 0.174], ["N", "4j", 0.5, 0, 0.2786], ["S", "2b", 0, 0.5, 0.5]], "relaxed_in": "r²SCAN", "starting_structure": "a calculated one from the Materials Project"}, "ground_state": {"method": "r²SCAN", "program": "dft", "energy_above_hull_meV_per_atom": 44, "magnetic_order": "none"}, "notes_on_the_results": {"notes": ["By Löwdin's projections, N's p orbital along the axis of Vzz holds 1.43 electrons, and the two across it 1.42 each on average. These counts move charge from anions to cations, so they compare only between sites with like neighbours, and to about 0.03 electron. In our tests an imbalance of under 0.2 electron followed the gradient poorly.", "The remaining notes are on the crystal's structure and ground state.", "The crystal lies 44 meV per atom above another structure of this formula, one built by analogy with a form of Zr₂N₂S, in space group P6_3/mmc."]}, "run_times": {"this_property": ["r²SCAN single point with electric field gradients (5 atoms, 480 k-points): 8 s on 4 vCPUs (AMD EPYC).", "r²SCAN single point (5 atoms, 480 k-points): 9 s on 4 vCPUs (AMD EPYC).", "Together these used 68 vCPU-seconds."]}}